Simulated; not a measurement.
{"formula": "Sr8PdAu2", "space_group": "C2/m", "property": "electric field gradients and quadrupole couplings", "method": {"name": "r²SCAN", "program": "our DFT code", "known_error": "These runs use's own PAW data, which differ from the ground state's."}, "notes": ["The gradients are for atoms at rest. Vzz is the tensor's principal value of largest size. A coupling is the size of eQVzz/h, for the isotope's tabulated quadrupole moment Q (Stone, IAEA, INDC(NDS)-0833, 2021). A site's number counts its element's sites in the structure's order.", "Spin–orbit coupling is left out, which can move the gradients at and beside Au. In our tests it moved some heavy elements' by next to nothing, and Bi's in Bi₂Se₃ by over half."], "caution": "Some of these results are doubtful; see the notes after them.", "structure": {"cell": {"a": 13.513, "b": 9.655, "c": 7.477, "beta": 107.71}, "sites": [["Sr", "4i", 0.135, 0, 0.7497], ["Sr", "4i", 0.4219, 0, 0.2332], ["Sr", "8j", 0.1457, 0.2058, 0.253], ["Pd", "2a", 0, 0, 0], ["Au", "4i", 0.3139, 0, 0.5527]], "relaxed_in": "r²SCAN", "starting_structure": "a calculated one from the Alexandria database"}, "values": {"sites": {"Sr1": {"Vzz_1e21_V_per_m2": -6.58, "asymmetry": 0.05, "isotope": "87Sr", "quadrupole_coupling_size_MHz": 48.5, "highest_NQR_line_MHz": 8.08}, "Sr2": {"Vzz_1e21_V_per_m2": 3.14, "asymmetry": 0.99, "isotope": "87Sr", "quadrupole_coupling_size_MHz": 23.2, "highest_NQR_line_MHz": 3.53}, "Sr3": {"Vzz_1e21_V_per_m2": 4.39, "asymmetry": 0.77, "isotope": "87Sr", "quadrupole_coupling_size_MHz": 32.4, "highest_NQR_line_MHz": 5.12}, "Pd": {"Vzz_1e21_V_per_m2": -3.64, "asymmetry": 0.52, "isotope": "105Pd", "quadrupole_coupling_size_MHz": 58.2, "highest_NQR_line_MHz": 16.6}, "Au": {"Vzz_1e21_V_per_m2": -11.6, "asymmetry": 0.34, "Vzz_axis": "at 68° to its shortest bond (to Sr)", "isotope": "197Au", "quadrupole_coupling_size_MHz": 154, "highest_NQR_line_MHz": 78.3}}}, "ground_state": {"method": "r²SCAN", "program": "our DFT code", "energy_above_hull_meV_per_atom": 21, "magnetic_order": "none"}, "notes_on_the_results": {"notes": ["By Löwdin's projections in our DFT code, Au's d orbitals hold 9.69 electrons, and dxy + dx²−y² − (dxz + dyz)/2 − dz² is −0.01, with z along the axis of Vzz. These counts move charge from anions to cations, so they compare only between sites with like neighbours, and to about 0.03 electron. A positive imbalance makes Vzz more positive, but uneven p orbitals, which aren't counted, often outweigh it.", "The gradient at Pd is what is left of large parts that cancel. In our repeats of gradients over 0.3 × 10²¹ V/m² that passed our other checks, our DFT code's and VASP's sizes differed by over a quarter at 3 of 36 sites of Pd.", "The gradient at Au is less sure than the known error says. Those of linear gold(I) were 11 to 38% too small, and those of square-planar gold(III) up to 1.9 mm/s off, most of all where the measured one is near zero.", "At Sr1, Sr2, Sr3 and Pd, a coarser mesh of k-points may change the gradient by up to a quarter, or by 0.04 × 10²¹ V/m² where it is small.", "Where the asymmetry is near 1, Vzz's sign and axis say little."]}, "run_times": {"this_property": ["Our DFT code, r²SCAN single point with electric field gradients (11 atoms, 441 k-points): 2.4 min on 4 vCPUs (Intel Xeon).", "Our DFT code, r²SCAN single point with electric field gradients on a coarser k-mesh as a check (11 atoms, 196 k-points): 65 s on 4 vCPUs (Intel Xeon).", "Our DFT code, r²SCAN single point (11 atoms, 196 k-points): 22 s on 16 vCPUs (AMD EPYC).", "Together these used 20 vCPU-minutes."]}}